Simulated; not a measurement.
{"conductor": "Ru2Al3 (Os2Al3 type)", "space_group": "I4/mmm (139)", "shape": "a free-standing wire along [100]", "atoms_in_the_bare_cut's_repeat": "Al6Ru4", "nominal_diameter_nm_at_r²SCAN's_lattice": 0.75, "series": ["The wires of Ru2Al3 (Os2Al3 type) along [100]", "Conductors' bare wires of about 0.8 nm in diameter"], "about": "The ballistic conductance counts the channels that are open along the current, with the atoms at rest. It's the most that this perfect periodic structure could pass, with ideal contacts, and isn't a resistivity: a real line conducts far less once it's longer than a mean free path, and roughness can scatter its surface's states most.", "method": "Plane-wave PAW DFT in VASP, in r²SCAN, PBEsol, RPBE and PBEsol+SOC, at 450 eV, with the datasets Al and Ru_pv, about 11 Å of vacuum and no dipole correction. The structure is r²SCAN's, and in PBEsol and RPBE it's scaled evenly to that method's own bulk volume, without being relaxed again. PBEsol+SOC adds spin–orbit coupling to PBEsol's converged potential from a run with no spin, without further self-consistency. The self-consistent run, which gives the work function, has a Gaussian smearing of 0.06 eV, and k-points that span 60 Å or more. In its fixed potential we took the bands and their slopes at 81 k-points in r²SCAN, on a mesh that is 4 times as fine near the Fermi level. Our own script then continued each level linearly across its cell of that mesh, found the chemical potential at 300 K, and averaged the number of open channels over the electrons' energies. The bulk's values are calculated likewise, along the same direction. The nominal diameter and cross-section are those of a cylinder that holds the conductor's atoms at the bulk's mean volume for an atom. The excess energy is at 0 K, over as much of the bulk crystal as its atoms make. 1 fΩ m² is 10⁻¹⁵ Ω m², and one quantum is 77.5 µS.", "structure_found_by": "Of the round cuts of about this diameter through the crystal, we took the one that breaks the fewest bonds for its girth and keeps near the formula, by a count of bonds and not by DFT. It keeps r²SCAN's bulk lattice along its axis, in the shortest repeat. PBEsol relaxed all its atoms, both as cut and from a shaken start with no symmetry. The shaken one ended no lower, to within 5 meV, so r²SCAN then relaxed the other. Longer repeats and other packings weren't searched, so it needn't be the lowest form, and a real wire might reconstruct or break up. r²SCAN's relaxation has 0.1 eV of smearing, and k-points that span 80 Å or more. With those it also tried a start with parallel moments and one with mixed signs. The cell is 0.045 eV lower with moments, so it was relaxed again with them. r²SCAN's final run at that structure had a largest moment of 0.69 μB and a conductance along [100] of 0.956 per fΩ m². It started from the relaxation's moments on the atoms, which needn't restart the relaxation's state. Another start ended 12 meV lower, with a largest moment of 0.73 μB and a conductance along [100] of 0.772 per fΩ m². On k-points that span 150 Å, a new start gained 10.3 meV at best. We then relaxed it once more, from that other start, with those k-points and the final run's smearing, and with each stage taking the last one's density. It then lay 10 meV below the first of those two states. The results are all at this last structure, where the other methods start from its moments, and take a start from larger ones only if it ends over 3 meV lower. Another magnetic order may be lower still.", "tests": "Our sums gave free electrons' exact conductance within 1% in one, two and three dimensions, but they can miscount at a node or a small gap, usually upwards, unless the mesh there is very fine. Several metals' bulk conductances are within about 1% of those that a second code, our DFT code, gave by another method, and CoSi's and CuAl2's within 3%. A finer mesh moved most tested bulks' by at most about 1%. In six wires, of Cu, Ru, Mo, NiAl, CoSi and NbAs, a cutoff of 600 eV, 5 Å more vacuum or denser k-points in the self-consistent run moved r²SCAN's conductance by at most 1.3%, its excess energy by 0.2% and its work function by 0.09 eV (2%). Two other settings matter more. ", "lab_check": "The conductance hasn't been checked against measurements. The work functions missed our check, on 24 clean faces of ten elements, in films of 1.5 nm or more, against Derry, Kern and Worth's recommended values (as arXiv:1902.07811 quotes them). On average r²SCAN's were 0.28 eV (5.9%) off, PBEsol's 0.20 eV (4.2%) and RPBE's 0.41 eV (8.7%), mostly too low, where our mark was 5%. Their changes between faces were 38 to 43% off, against a mark of 35%, though about 89% had the right sign.", "doubts": ["Some of these results are doubtful; see the notes after them."], "results": {"r²SCAN": {"ballistic_conductance_along": {"[100]": {"in_quanta_of_2e2_over_h": 4.36, "per_area_of_the_cross_section_per_fOhm_m2": 0.769, "the_bulk's_per_fOhm_m2": 0.488, "over_the_bulk's": 1.58, "quanta_with_the_chemical_potential_shifted_by_eV": {"-0.2": 4.24, "-0.1": 4.85, "+0.1": 4.6, "+0.2": 4.66}, "percent_in_the_up_spin": 48, "conductivity_over_the_bulk's_if_all_states_had_one_lifetime": 1.03}}, "density_of_states_at_the_chemical_potential_per_eV_and_atom_of_the_conductor": 0.582, "the_bulk's_density_of_states": 0.234, "work_function_eV": 4.24, "excess_energy_eV_per_atom": 1.055, "excess_energy_per_nominal_surface_J_m2": 2.34, "moments_in_the_atoms'_spheres_muB": {"least": -0.08, "most": 0.73, "sum": 1.16}}, "PBEsol": {"lengths_scaled_by": 0.9988, "ballistic_conductance_along": {"[100]": {"in_quanta_of_2e2_over_h": 5.48, "per_area_of_the_cross_section_per_fOhm_m2": 0.968, "the_bulk's_per_fOhm_m2": 0.493, "over_the_bulk's": 1.97, "quanta_with_the_chemical_potential_shifted_by_eV": {"-0.2": 5.18, "-0.1": 5.0, "+0.1": 5.99, "+0.2": 5.61}, "conductivity_over_the_bulk's_if_all_states_had_one_lifetime": 1.24}}, "density_of_states_at_the_chemical_potential_per_eV_and_atom_of_the_conductor": 0.848, "the_bulk's_density_of_states": 0.255, "work_function_eV": 4.25, "excess_energy_eV_per_atom": 1.075, "excess_energy_per_nominal_surface_J_m2": 2.39, "moments_in_the_atoms'_spheres_muB": "none"}, "RPBE": {"lengths_scaled_by": 1.0128, "ballistic_conductance_along": {"[100]": {"in_quanta_of_2e2_over_h": 5.09, "per_area_of_the_cross_section_per_fOhm_m2": 0.875, "the_bulk's_per_fOhm_m2": 0.478, "over_the_bulk's": 1.83, "quanta_with_the_chemical_potential_shifted_by_eV": {"-0.2": 5.25, "-0.1": 4.83, "+0.1": 5.0, "+0.2": 4.98}, "percent_in_the_up_spin": 49, "conductivity_over_the_bulk's_if_all_states_had_one_lifetime": 1.09}}, "density_of_states_at_the_chemical_potential_per_eV_and_atom_of_the_conductor": 0.933, "the_bulk's_density_of_states": 0.265, "work_function_eV": 4.1, "excess_energy_eV_per_atom": 0.915, "excess_energy_per_nominal_surface_J_m2": 1.98, "moments_in_the_atoms'_spheres_muB": {"least": -0.06, "most": 0.33, "sum": 0.51}}, "PBEsol+SOC": {"lengths_scaled_by": 0.9988, "ballistic_conductance_along": {"[100]": {"in_quanta_of_2e2_over_h": 5.54, "per_area_of_the_cross_section_per_fOhm_m2": 0.979, "the_bulk's_per_fOhm_m2": 0.491, "over_the_bulk's": 1.99, "quanta_with_the_chemical_potential_shifted_by_eV": {"-0.2": 5.01, "-0.1": 4.97, "+0.1": 6.04, "+0.2": 5.89}, "conductivity_over_the_bulk's_if_all_states_had_one_lifetime": 1.09}}, "density_of_states_at_the_chemical_potential_per_eV_and_atom_of_the_conductor": 0.949, "the_bulk's_density_of_states": 0.257}}, "agreement_on_the_conductance_per_area": {"[100]": {"range_across_methods_as_percent_of_their_mean": 23, "it_is": "above the bulk's in every method"}}, "inside_the_wire": {"about": "In r²SCAN. The shares of the conductance along [100] weigh each state by its projections on the atoms' spheres, which favour d orbitals.", "a_bond_joins_atoms_of_the_ideal_cut_within_A": 3.18, "percent_of_the_bulk's_bonds_lost": 34, "mean_change_in_a_bond's_length_percent": -1.9, "widest_distance_across_between_nuclei_A": 6.4, "percent_of_atoms_that_lost_a_bond": 90, "percent_of_the_conductance_on_those": 99}, "structure_in_r²SCAN": {"repeat_A": [[3.076, 0.0, 0.0]], "currents'_directions": {"[100]": [1.0, 0.0, 0.0]}, "atoms_A": [["Al", 0.0, 4.327, 7.72], ["Ru", 1.538, 5.954, 9.309], ["Ru", 1.538, 2.881, 9.198], ["Al", 0.0, 4.291, 10.475], ["Ru", 1.538, 5.771, 6.24], ["Ru", 1.538, 2.808, 6.234], ["Al", 0.0, 7.08, 7.62], ["Al", 0.0, 1.563, 7.757], ["Al", 0.0, 4.301, 4.956], ["Al", 0.0, 7.274, 10.598]], "their_moments_muB": [-0.01, -0.08, 0.33, -0.01, 0.33, 0.73, -0.01, -0.02, -0.02, -0.08]}, "notes_on_the_results": {"doubts": ["It has moments in r²SCAN, unlike the bulk in these runs. r²SCAN tends to overestimate a metal's moments, so they may be too large or spurious.", "The methods differ by over half on the largest moment, which is part of their spread.", "In r²SCAN two starts ended in different states of the spins, and this is the lowest that we found.", "PBEsol's state has some spin, which PBEsol+SOC leaves out, so their difference needn't have the size, or even the sign, of spin–orbit coupling's own effect."]}, "run_times": ["r²SCAN relaxation of a bulk crystal, in VASP, 2 runs (5 atoms): 352 to 888 s each on 16 vCPUs (Intel Xeon).", "r²SCAN bands of a bulk crystal, in VASP (5 atoms): 6,323 s on 32 vCPUs (AMD EPYC).", "PBEsol relaxation of a bulk crystal, in VASP, 2 runs (5 atoms): 86 to 304 s each on 16 vCPUs (AMD EPYC, Intel Xeon).", "PBEsol bands of a bulk crystal, in VASP (5 atoms): 2,374 s on 32 vCPUs (AMD EPYC).", "RPBE relaxation of a bulk crystal, in VASP, 2 runs (5 atoms): 254 to 398 s each on 16 vCPUs (AMD EPYC).", "RPBE bands of a bulk crystal, in VASP (5 atoms): 2,535 s on 32 vCPUs (AMD EPYC).", "PBEsol bands with spin–orbit coupling of a bulk crystal, in VASP (5 atoms): 25,404 s on 32 vCPUs (AMD EPYC).", "PBEsol relaxation of a wire, in VASP, 2 runs (10 atoms): 125 to 134 s each on 16 vCPUs (AMD EPYC).", "r²SCAN relaxation of a wire, in VASP, 2 runs (10 atoms): 229 to 859 s each on 16 vCPUs (Intel Xeon).", "r²SCAN single point of a wire, in VASP, 8 runs (10 atoms): 322 to 701 s each on 16 vCPUs (AMD EPYC, Intel Xeon).", "r²SCAN bands of a wire, in VASP, 2 runs (10 atoms): 1,677 to 2,014 s each on 16 vCPUs (AMD EPYC).", "r²SCAN single point of a bulk crystal, in VASP (5 atoms): 1,617 s on 16 vCPUs (Intel Xeon).", "PBEsol bands of a wire, in VASP, 3 runs (10 atoms): 552 to 740 s each on 16 vCPUs (AMD EPYC, Intel Xeon).", "PBEsol single point of a wire, in VASP, 5 runs (10 atoms): 93 to 429 s each on 16 vCPUs (AMD EPYC, Intel Xeon).", "PBEsol single point of a bulk crystal, in VASP (5 atoms): 467 s on 16 vCPUs (Intel Xeon).", "RPBE bands of a wire, in VASP, 2 runs (10 atoms): 640 to 849 s each on 16 vCPUs (AMD EPYC).", "RPBE single point of a wire, in VASP, 2 runs (10 atoms): 100 to 244 s each on 16 vCPUs (AMD EPYC, Intel Xeon).", "RPBE single point of a bulk crystal, in VASP (5 atoms): 1,191 s on 16 vCPUs (Intel Xeon).", "PBEsol bands with spin–orbit coupling of a wire, in VASP, 2 runs (10 atoms): 1,123 to 1,234 s each on 16 vCPUs (AMD EPYC).", "r²SCAN relaxation and then bands of a wire, in VASP (10 atoms): 2,478 s on 16 vCPUs (AMD EPYC)."]}